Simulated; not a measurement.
{"formula": "CuAlP2Se6", "space_group": "R3", "property": "point defect", "of": {"defect": "Cu vacancy"}, "method": {"name": "r²SCAN+rVV10 supercell at one k-point, searched from several starting structures in PBEsol, corrected for its size, and set against HSE06's band edges", "program": "VASP 6.6.1, with our DFT code for the band edges and the permittivity, and pydefect 0.10.1 for the correction", "known_error": "This sort of defect wasn't checked systematically, but donors' levels deeper than 0.1 eV were 0.4 eV from measured ones on average, and anion vacancies' 0.6 eV; formation energies were 0.5 eV off for Schottky and Frenkel pairs, nearly all in halides, and a like calculation of neutral oxygen vacancies was 0.8 eV off."}, "notes": ["Charges from +3 to −1 were calculated, in a supercell of 50 atoms whose images lie 9.9 Å apart. There, at one mean-value k-point, away from Γ, VASP relaxed eleven defect structures with PBEsol, and then, with r²SCAN+rVV10, the best at each charge that the defect held. A relaxation stops, often at its first step in the second functional, once it is predicted to gain under 4 meV more in the first or 8 meV in the second, and that gain is counted. One that runs out of steps may have up to 50 meV left. The size correction (after Kumagai and Oba) uses a static permittivity of 5.6 to 12.8 by axis.", "The remaining notes are on the crystal's structure and ground state.", "r²SCAN+rVV10 puts Cu's and Ag's filled d levels too high, so such a compound's gap is typically 0.6 to 1.1 eV too narrow, and can close."], "caution": "Some of these results are doubtful; see the notes after them.", "values": {"stable_charges": null, "transition_levels": null, "formation_energy_with_fermi_level_at_valence_band_top_eV": null, "formation_energy_with_fermi_level_in_mid_gap_eV": null}, "structure": {"cell": {"a": 6.299, "c": 20.07}, "sites": [["Cu", "3a", 0, 0, 0], ["Al", "3a", 0, 0, 0.4033], ["P", "3a", 0, 0, 0.6747], ["P", "3a", 0, 0, 0.7848], ["Se", "9b", 0.0105, 0.3477, 0.1454], ["Se", "9b", 0.0252, 0.6497, 0.9774]], "relaxed_in": "r²SCAN+rVV10", "starting_structure": "a calculated one from the Materials Project"}, "ground_state": {"method": "r²SCAN+rVV10", "program": "our DFT code", "energy_above_hull_meV_per_atom": 0, "magnetic_order": "none"}, "notes_on_the_results": {"notes": ["The band edges are HSE06's, by our DFT code, 2.3 eV apart. Aligned by the mean electrostatic potential, HSE06's valence-band top lies 0.41 eV below r²SCAN+rVV10's, and its conduction-band bottom 0.21 eV above r²SCAN+rVV10's, whose gap is 1.65 eV with the supercell's settings. Unless it is said below, a deep level stays put while those edges move, so its depth changes by that edge's shift.", "The defect's levels aren't settled, since at a charge of +3, +1 and 0 the whole cell rearranged. Started from the same rearrangement, the perfect supercell gains nothing that matters in PBEsol, so the rearrangement is the defect's own, and reaches too far for this cell.", "The study goes on without counting those runs of the defect, so none of the numbers below is settled. That leaves no calculated state at a charge of +3, +1 and 0, though one there may be stable. It may lie far lower, so any formation energy below may be far too high, and any charge beyond those that were calculated is a guess. As the Fermi level rises through the gap, the defect's charge goes from 0 to −1. (0/−1) isn't settled: at a charge of 0, a state that holds its hole may be missing. It isn't known whether the defect can turn positive.", "At a charge of −1, its 3 nearest Se (at first 2.33 Å away) move about 0.1 Å inwards.", "Formation energy, not settled: −0.42 eV with the Fermi level in mid-gap (0.57 eV or less at the valence-band top and −1.55 eV at the conduction-band bottom), under the conditions of growth that favour the defect most, with a chemical potential, counted from the element at 0 K, of −0.64 eV for Cu, in equilibrium with solid AlPSe₄ (structure by analogy), solid P₂Se₇ (structure by analogy) and solid P₂Se₃ (structure by analogy). Under the conditions that favour it least, it costs 0.31 eV more. Where the energy is below zero, the defect would form until it had moved the Fermi level.", "At a charge of +3, +1 and 0 at least one starting structure didn't settle, or rearranged the whole cell, and is left out.", "These further numbers aren't settled. States at a charge of +3, +1 and 0 aren't counted, since the whole cell rearranged. If they are counted, then by r²SCAN+rVV10's own states, at +3, +1, 0 and −1, (+1/0) lies 0.15 eV above the valence-band top, (0/−1) lies 0.40 eV above the valence-band top and the uncounted state at a charge of +3 misses being stable by 0.19 eV. A carrier in a wide orbital is counted from its band edge there, and moves with it from r²SCAN to HSE06. The energy of so spread a hole depends on the cell. At its one k-point, the perfect crystal's highest filled level lies 0.08 eV below the valence-band top.", "The remaining notes are on the crystal's structure and ground state.", "The crystal's relaxation moved far from the starting structure."]}, "run_times": {"this_property": ["Our DFT code, r²SCAN single point, 2 runs (10 atoms): 11 s (50 k-points) and 23 s (196 k-points) on 4 vCPUs (AMD EPYC).", "Our DFT code, r²SCAN single point with band energies, 4 runs (10 atoms): from 14 s (50 k-points, bands at 25 k-points) to 20 s (50 k-points, bands at 64 k-points) on 4 vCPUs (AMD EPYC), summing to 66 s.", "Our DFT code, HSE06 single point with band energies (10 atoms, 50 k-points, bands at 3 k-points): 74 s on 16 vCPUs (Intel Xeon).", "Our DFT code, r²SCAN DFPT Γ-point phonons, permittivity and Born charges with their ground state (10 atoms, 81 k-points, further k-points of its own for the field's response): 62 s on 16 vCPUs (AMD EPYC).", "pydefect, finite-size charge corrections, 12 runs: 2 to 3 s each on 4 vCPUs, summing to 25 s.", "Its runs, timed or not, include those on the perfect crystal, and any on an element, but not those behind its hull of competing phases."]}}